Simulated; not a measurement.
{"material": "amorphous SiO₂/largely crystalline HfO₂ with an oxide layer of 50% In and 50% Zr", "family": "dipole layers between amorphous silica and largely crystalline hafnia", "design": {"dopant": "Zr", "codopant": "In", "share": 50}, "added_cations_1e14_per_cm2": {"In": 3.63, "Zr": 3.63}, "method": "Learned potentials made this structure. NEP89 quenched the two films, and PET-MAD relaxed them, and then, with every mass set to 25 u, melted the middle of the stack at 5000 K, held it at 3200 K for 4.5 ps, cooled it to 1400 K in 9 ps and then to 100 K, and relaxed it. r²SCAN at 500 eV (PAW, Γ point, dipole correction) then relaxed it for up to 12 steps, towards 0.12 eV/Å. Atoms tagged 0 stayed where the potentials put them, and those tagged 2 moved as one body. The undoped stacks' and crystalline oxides' values were calculated beforehand in the DFT code, with the same PAW files. A threshold shift is the vacuum step of a blank, which is the same stack with a layer of HfO₂, less this stack's.", "check_against_measurements": "This method missed its check: for six elements, differences between mean shifts were 0.32 V off, where 0.25 was allowed and predicting no change gives 0.44. That supports a large change's direction, and not its size. The other quantities are unchecked. No measured shift was compared for In. No measured shift was compared for Zr.", "limits": "There is no silicon channel, gate metal or fixed charge, and the layer was put at the interface by hand. The potentials have no explicit long-range electrostatics. PET-MAD's energies favour large dipoles more than r²SCAN's do, so it probably exaggerates differences between layers. The slab's free faces can set its gap. The melt's height is fixed by an assumed volume for each oxide, which the added thickness mostly repeats.", "note": "This is one small glass. Its step scatters from glass to glass by 0.6 to 1.2 V, depending on the layer, so only the mean of many is a prediction. A state's shares are as the DFT code divides it among the atoms, and another division would give other shares.", "zero_of_the_shifts": "The blank only adds HfO₂ to HfO₂, which should shift nothing, yet its vacuum step lies 0.26 ± 0.05 V from that of the stack with no layer, for an unknown cause. So the zero of these shifts is unsure by about that much, and those from the blank were mostly more negative than the measured ones. This layer's mean shift is negative from the blank and positive from the stack with no layer, so the calculation doesn't show which way it moves a threshold.", "threshold_shift_of_all_cells_V": {"mean": -0.121, "standard_error": 0.066, "cells": 128, "mean_from_the_stack_with_no_layer": 0.144}, "r2SCAN": {"vacuum_step_hafnia_less_silica_eV": -1.007, "slab_gap_eV": 3.219, "highest_filled_state_shares": {"Si": 0.0, "O": 0.95, "Hf": 0.05, "In": 0.0, "Zr": 0.0}, "lowest_empty_state_shares": {"Si": 0.03, "O": 0.54, "Hf": 0.05, "In": 0.36, "Zr": 0.02}, "threshold_shift_V": -0.593, "largest_force_left_eV_per_angstrom": 0.072, "dopants": {"In": {"effective_coordination_number": 4.54, "oxygen_bond_angstrom": 2.093, "share_of_its_oxygens_on_Si": 0.56, "share_of_its_oxygens_on_Hf": 0.56}, "Zr": {"effective_coordination_number": 5.01, "oxygen_bond_angstrom": 2.074, "share_of_its_oxygens_on_Si": 0.56, "share_of_its_oxygens_on_Hf": 0.5}}, "Si_O_Si_bridges": 39, "oxygens_on_one_Si": 19, "O_O_bonds": 0}, "structure_from_the_learned_potentials": {"cell_angstrom": [10.5, 10.5, 29.0], "elements": "Si Si Si Si O Si O O O O O O O O Si O Si O O O O Si Si O Si O Si Si O Si O Si O O Si O O Si Si O Si O O O Si O Si O O O O O O O O Si O O O Si O O O O O O Si O O O Si O O O O Hf Hf Hf O O Hf O Hf O Hf O O Hf O O Hf Hf O O Hf Hf O O Hf Hf O O O O Hf O O Hf O Hf O O Hf O O O O O O O Hf O O O O Hf Hf O O O O O Hf Hf O O O O O O O O Hf Hf In O O Zr O O Zr In O In O O Zr O O O Zr O O O In O", "tags": "1011010101001010100110011001000000101001000111001101111100101101010111101222222221111221111221211111112211122121212122121112112122111222121222221111111111111111111111", "positions_angstrom": [[5.084, 7.814, 14.29], [0.029, 0.477, 6.255], [4.223, 0.193, 14.722], [1.235, 1.12, 9.959], [0.359, 4.674, 5.616], [1.471, 5.335, 13.346], [9.82, 3.483, 7.638], [4.354, 3.788, 16.158], [0.684, 6.24, 7.825], [4.073, 7.942, 13.057], [0.181, 1.954, 5.603], [3.672, 9.9, 7.907], [0.018, 7.431, 10.158], [10.15, 7.222, 5.627], [4.368, 4.035, 9.52], [7.643, 7.976, 5.705], [10.322, 6.129, 9.191], [6.54, 6.491, 7.503], [8.519, 3.264, 5.335], [5.76, 10.482, 9.418], [6.602, 9.244, 11.537], [5.299, 6.483, 8.515], [2.772, 0.63, 7.306], [1.425, 6.754, 12.444], [7.027, 10.309, 10.436], [7.267, 3.893, 7.557], [9.726, 9.904, 8.776], [1.766, 4.312, 10.609], [4.418, 3.445, 8.006], [9.18, 8.419, 6.131], [9.658, 9.838, 5.456], [4.358, 3.107, 6.436], [4.987, 6.878, 5.424], [2.139, 1.494, 8.534], [8.669, 2.223, 11.084], [1.559, 10.446, 6.463], [6.669, 7.497, 14.126], [0.732, 6.16, 6.195], [6.57, 6.749, 5.914], [5.272, 7.971, 9.094], [3.713, 6.039, 6.087], [9.44, 8.628, 7.75], [3.912, 6.239, 7.691], [4.433, 3.006, 10.792], [4.568, 9.407, 9.156], [2.311, 4.442, 12.179], [8.556, 4.02, 8.512], [9.779, 0.637, 7.7], [0.024, 4.723, 13.501], [9.238, 7.147, 12.43], [2.232, 6.563, 5.694], [10.084, 1.38, 10.739], [5.437, 5.279, 9.601], [7.382, 1.252, 11.085], [8.414, 3.291, 9.926], [0.122, 7.546, 11.804], [7.074, 5.351, 5.264], [8.817, 5.601, 8.835], [8.956, 2.638, 12.607], [9.993, 3.36, 6.026], [0.377, 4.955, 10.204], [3.518, 9.22, 10.373], [3.708, 4.437, 5.739], [0.673, 10.092, 9.491], [3.584, 1.677, 6.347], [3.739, 0.19, 13.113], [7.146, 3.866, 5.932], [2.916, 4.789, 9.631], [1.976, 0.62, 11.44], [8.433, 9.869, 9.729], [7.66, 8.68, 17.821], [5.812, 2.971, 5.702], [2.695, 9.968, 18.211], [0.652, 6.674, 23.683], [7.656, 6.674, 23.676], [4.155, 0.055, 22.205], [5.905, 2.72, 23.306], [7.655, 0.057, 22.207], [5.905, 4.19, 21.913], [9.407, 6.719, 21.72], [9.404, 2.719, 23.312], [5.778, 1.566, 17.62], [3.6, 5.573, 16.4], [4.148, 5.29, 20.06], [1.288, 8.733, 17.245], [5.906, 6.718, 21.72], [9.406, 4.191, 21.922], [5.616, 6.554, 19.5], [8.834, 10.09, 13.771], [2.049, 5.448, 17.714], [9.394, 0.366, 18.984], [7.656, 5.305, 22.203], [7.651, 3.867, 23.733], [0.666, 5.505, 20.181], [0.655, 5.307, 22.208], [6.886, 5.876, 15.846], [4.241, 0.625, 20.022], [0.927, 7.752, 18.958], [1.748, 2.109, 15.77], [2.383, 1.036, 19.334], [0.375, 1.099, 14.637], [0.2, 3.511, 15.863], [2.402, 1.471, 21.723], [2.404, 9.443, 21.922], [9.642, 6.762, 19.617], [0.632, 0.252, 20.009], [6.796, 3.204, 19.747], [0.653, 0.057, 22.209], [5.907, 1.467, 21.723], [6.076, 1.419, 19.559], [2.401, 6.722, 21.725], [6.226, 8.578, 18.626], [4.155, 5.306, 22.204], [7.66, 7.529, 16.731], [4.157, 6.672, 23.679], [8.883, 5.52, 15.44], [9.404, 9.442, 21.917], [4.156, 3.865, 23.731], [2.104, 2.168, 17.784], [5.906, 9.44, 21.916], [6.072, 2.696, 15.993], [7.636, 0.258, 20.035], [3.953, 7.724, 19.488], [0.654, 1.425, 23.684], [3.038, 7.762, 16.731], [8.242, 3.947, 18.691], [2.405, 2.719, 23.309], [5.333, 6.102, 17.565], [7.653, 9.116, 23.733], [0.652, 9.117, 23.734], [4.867, 6.43, 15.087], [7.712, 5.79, 19.888], [2.411, 6.348, 19.538], [2.404, 7.97, 23.31], [4.156, 9.114, 23.733], [0.655, 3.867, 23.736], [0.04, 10.379, 17.239], [7.655, 1.424, 23.682], [7.938, 10.188, 17.306], [4.154, 1.423, 23.678], [2.405, 4.192, 21.92], [9.404, 1.47, 21.726], [5.905, 7.968, 23.306], [9.404, 7.968, 23.306], [4.385, 8.927, 17.754], [8.12, 2.137, 15.516], [2.121, 5.508, 14.837], [0.225, 5.546, 16.325], [7.136, 4.243, 17.136], [5.335, 1.331, 14.746], [2.802, 9.137, 12.108], [9.119, 0.352, 15.686], [8.85, 8.521, 18.952], [10.367, 0.516, 12.736], [0.333, 7.522, 16.052], [9.623, 5.456, 18.088], [3.165, 2.203, 12.215], [6.892, 4.219, 14.575], [2.67, 2.616, 14.019], [4.918, 9.229, 15.154], [8.919, 3.69, 14.437], [2.919, 0.358, 15.638], [0.676, 9.061, 12.188], [9.227, 2.237, 18.543], [7.875, 8.526, 12.909], [1.654, 2.698, 10.624]]}, "structure_after_r2SCAN": {"cell_angstrom": [10.5, 10.5, 29.0], "elements": "Si Si Si Si O Si O O O O O O O O Si O Si O O O O Si Si O Si O Si Si O Si O Si O O Si O O Si Si O Si O O O Si O Si O O O O O O O O Si O O O Si O O O O O O Si O O O Si O O O O Hf Hf Hf O O Hf O Hf O Hf O O Hf O O Hf Hf O O Hf Hf O O Hf Hf O O O O Hf O O Hf O Hf O O Hf O O O O O O O Hf O O O O Hf Hf O O O O O Hf Hf O O O O O O O O Hf Hf In O O Zr O O Zr In O In O O Zr O O O Zr O O O In O", "tags": "1011010101001010100110011001000000101001000111001101111100101101010111101222222221111221111221211111112211122121212122121112112122111222121222221111111111111111111111", "positions_angstrom": [[5.018, 7.853, 14.151], [0.029, 0.477, 6.255], [4.224, 0.25, 14.596], [1.198, 1.121, 9.919], [0.359, 4.674, 5.616], [1.389, 5.392, 13.236], [9.82, 3.483, 7.638], [4.203, 3.816, 15.958], [0.684, 6.24, 7.825], [3.988, 7.948, 12.936], [0.181, 1.954, 5.603], [3.672, 9.9, 7.907], [-0.017, 7.447, 10.114], [10.15, 7.222, 5.627], [4.374, 4.041, 9.512], [7.643, 7.976, 5.705], [10.314, 6.128, 9.178], [6.54, 6.491, 7.503], [8.519, 3.264, 5.335], [5.816, 10.483, 9.319], [6.535, 9.311, 11.514], [5.299, 6.483, 8.515], [2.772, 0.63, 7.306], [1.355, 6.85, 12.389], [7.03, 10.319, 10.394], [7.267, 3.893, 7.557], [9.726, 9.904, 8.776], [1.774, 4.32, 10.578], [4.418, 3.445, 8.006], [9.18, 8.419, 6.131], [9.658, 9.838, 5.456], [4.358, 3.107, 6.436], [4.987, 6.878, 5.424], [2.139, 1.494, 8.534], [8.708, 2.21, 10.987], [1.559, 10.446, 6.463], [6.588, 7.483, 13.973], [0.732, 6.16, 6.195], [6.57, 6.749, 5.914], [5.228, 7.964, 9.112], [3.713, 6.039, 6.087], [9.44, 8.628, 7.75], [3.912, 6.239, 7.691], [4.439, 3.0, 10.762], [4.587, 9.432, 9.148], [2.301, 4.544, 12.125], [8.556, 4.02, 8.512], [9.779, 0.637, 7.7], [-0.072, 4.797, 13.326], [9.136, 7.15, 12.35], [2.232, 6.563, 5.694], [10.073, 1.416, 10.503], [5.444, 5.282, 9.598], [7.406, 1.269, 11.005], [8.37, 3.363, 9.949], [0.018, 7.589, 11.751], [7.074, 5.351, 5.264], [8.817, 5.601, 8.835], [9.1, 2.52, 12.523], [9.993, 3.36, 6.026], [0.382, 4.955, 10.172], [3.557, 9.374, 10.386], [3.708, 4.437, 5.739], [0.694, 10.059, 9.454], [3.584, 1.677, 6.347], [3.575, 0.151, 13.069], [7.146, 3.866, 5.932], [2.918, 4.784, 9.592], [1.86, 0.625, 11.438], [8.45, 9.827, 9.751], [7.443, 8.736, 17.65], [5.812, 2.971, 5.702], [2.375, 10.048, 18.097], [0.41, 6.752, 23.496], [7.414, 6.752, 23.489], [3.914, 0.133, 22.019], [5.663, 2.798, 23.119], [7.413, 0.135, 22.02], [5.663, 4.268, 21.726], [9.165, 6.797, 21.534], [9.162, 2.798, 23.126], [5.593, 1.558, 17.383], [3.486, 5.622, 16.277], [3.909, 5.385, 19.88], [1.077, 8.764, 17.067], [5.664, 6.796, 21.534], [9.164, 4.269, 21.735], [5.393, 6.642, 19.322], [8.762, 10.171, 13.668], [1.898, 5.512, 17.553], [9.151, 0.401, 18.859], [7.414, 5.383, 22.016], [7.409, 3.946, 23.546], [0.439, 5.581, 20.0], [0.413, 5.385, 22.022], [6.767, 5.91, 15.677], [4.012, 0.668, 19.816], [0.684, 7.799, 18.76], [1.687, 2.153, 15.667], [2.129, 1.129, 19.219], [0.407, 0.964, 14.666], [0.096, 3.543, 15.659], [2.16, 1.549, 21.537], [2.162, 9.521, 21.735], [9.404, 6.815, 19.43], [0.385, 0.333, 19.866], [6.513, 3.283, 19.513], [0.411, 0.136, 22.022], [5.665, 1.546, 21.536], [5.834, 1.487, 19.355], [2.159, 6.8, 21.538], [5.991, 8.622, 18.417], [3.913, 5.384, 22.018], [7.511, 7.55, 16.598], [3.915, 6.75, 23.492], [8.765, 5.544, 15.293], [9.162, 9.52, 21.73], [3.914, 3.943, 23.545], [1.912, 2.283, 17.689], [5.664, 9.518, 21.73], [5.938, 2.738, 15.791], [7.365, 0.317, 19.854], [3.729, 7.812, 19.283], [0.412, 1.503, 23.497], [2.883, 7.882, 16.57], [8.027, 3.992, 18.534], [2.163, 2.797, 23.122], [5.193, 6.07, 17.426], [7.412, 9.194, 23.547], [0.41, 9.195, 23.547], [4.752, 6.496, 14.976], [7.489, 5.84, 19.709], [2.189, 6.44, 19.38], [2.162, 8.048, 23.123], [3.914, 9.192, 23.546], [0.413, 3.946, 23.549], [-0.198, 10.372, 17.161], [7.413, 1.503, 23.496], [7.711, 10.234, 17.121], [3.912, 1.501, 23.491], [2.163, 4.27, 21.733], [9.162, 1.549, 21.54], [5.663, 8.046, 23.119], [9.162, 8.047, 23.12], [4.139, 9.148, 17.626], [8.012, 2.204, 15.343], [2.001, 5.549, 14.736], [0.102, 5.572, 16.202], [6.982, 4.247, 16.938], [5.295, 1.422, 14.409], [2.675, 9.106, 12.031], [8.988, 0.423, 15.585], [8.603, 8.587, 18.815], [10.366, 0.586, 12.708], [0.174, 7.524, 15.86], [9.418, 5.486, 17.921], [3.175, 2.16, 12.163], [6.783, 4.269, 14.38], [2.518, 2.635, 13.877], [4.914, 9.287, 14.989], [8.827, 3.754, 14.283], [3.06, 0.526, 15.658], [0.526, 9.109, 12.13], [8.973, 2.266, 18.367], [7.836, 8.575, 12.855], [1.671, 2.705, 10.624]]}, "run_times": ["melt and quench of 2 cells with the learned potential PET-MAD, 64 runs (166 atoms): 2,356 to 4,833 s each on 4 vCPUs (AMD EPYC, Intel Xeon).", "r²SCAN relaxation, 128 runs (166 atoms): 92 to 1,070 s each on 16 vCPUs (AMD EPYC, Intel Xeon).", "HSE06 single point, 4 runs (166 atoms): 469 to 972 s each on 16 vCPUs (AMD EPYC, Intel Xeon)."]}